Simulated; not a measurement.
{"formula": "Tl3MgCl5", "space_group": "I4/mcm", "property": "orbital make-up of the electronic states", "method": {"name": "r²SCAN+rVV10, with Löwdin's projections of the states", "program": "our DFT code", "known_error": "In our tests on 61 crystals, our DFT code and VASP agreed within 0.05 eV on a centre and 1 point on a share nine times in ten, but another choice of orbitals often changes a share by 10 to 60% of itself, and typically moves a centre by 0.1 eV, or by 0.3 for an early metal's d and 0.7 for a metal's p."}, "notes": ["Our DFT code projects the states on free atoms' orbitals, made orthogonal by Löwdin's method, and our own script averages over energy, so counts and shares are approximate.", "A shell's centre is the mean energy of the middle 80% of its filled states, over all its element's atoms, and its marks are the means around their 10% and 90% points. Its count includes its share of the bonds, so a formally empty shell has one too.", "Energies are from the valence-band top, and states are counted down to −17 eV. A shell may have gaps between its marks, so its centre is a mean and needn't be a level. Weight in a distant band can pull a mark far out, and the centre too.", "The shares of the highest filled and the lowest empty state are means over any states that are degenerate with them. Those within 0.3 eV can differ, since a flatter band nearby can outweigh that state.", "The rest of the states lies in shells that aren't named, such as most elements' outer s, or in no orbital, as between the atoms. Most metals' empty p shells aren't projected on, so their neighbours' counts and shares take in part of that weight.", "These states are calculated without spin–orbit coupling, which would split Tl 6p.", "The remaining notes are on the crystal's structure and ground state.", "Without spin–orbit coupling, the gap in r²SCAN+rVV10 of a halide of Tl or Pb is typically about 10% too narrow.", "With spin–orbit coupling a gap in r²SCAN+rVV10 is usually too narrow, so it needn't be nearer the real one than the gap without."], "structure": {"cell": {"a": 8.2, "c": 14.841}, "sites": [["Tl", "4a", 0, 0, 0.25], ["Tl", "8h", 0.1553, 0.6553, 0], ["Mg", "4b", 0, 0.5, 0.25], ["Cl", "4c", 0, 0, 0], ["Cl", "16l", 0.1585, 0.6585, 0.3461]], "relaxed_in": "r²SCAN+rVV10", "starting_structure": "a calculated one from the Alexandria database"}, "values": {"filled_shells": {"Tl 6s": {"electrons_per_atom": 1.9, "centre_eV": -3.3, "lower_mark_eV": -4.9, "upper_mark_eV": -0.6}, "Tl 6p": {"electrons_per_atom": 0.8, "centre_eV": null, "lower_mark_eV": null, "upper_mark_eV": -1.4}, "Cl 3p": {"electrons_per_atom": 5.6, "centre_eV": -2.19, "lower_mark_eV": -3.9, "upper_mark_eV": -0.9}}, "shares_within_0.3_eV_of_the_valence_band_top_percent": {"Cl 3p": 65, "Tl 6s": 31, "Tl 6p": 3, "the rest": 1}, "shares_within_0.3_eV_of_the_conduction_band_bottom_percent": {"Tl 6p": 74, "Cl 3p": 9, "Tl 6s": 4, "the rest": 13}, "shares_of_the_highest_filled_state_percent": {"Cl 3p": 62, "Tl 6s": 36, "Tl 6p": 1, "the rest": 1}, "shares_of_the_lowest_empty_state_percent": {"Tl 6p": 72, "Cl 3p": 11, "Tl 6s": 3, "the rest": 14}}, "ground_state": {"method": "r²SCAN+rVV10", "program": "our DFT code", "energy_above_hull_meV_per_atom": 32, "magnetic_order": "none"}, "notes_on_the_results": {"notes": ["Part of Tl 6p lies far down, among the s bands, which pull its lower mark down to −14.6 eV, and can pull its centre too, which comes out at −4.94 eV, so neither is given as a value."]}, "run_times": {"this_property": ["Our DFT code, r²SCAN+rVV10 single point with density of states (18 atoms, 4×4×4 k-mesh, 8×8×8 k-mesh for the density of states): 21 s on 16 vCPUs (AMD EPYC)."]}}